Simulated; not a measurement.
{"material": "amorphous Zn₇₄Mg₁₅Zr₁₁ oxide", "nominal_atomic_percent": {"Mg": 7.11, "O": 52.61, "Zn": 35.07, "Zr": 5.21}, "how_its_cells_were_made": "The learned potential PET-MAD-S 1.6 cooled 6 melts of about 99 atoms (starting temperature 2400 to 2700 K) at 55 to 160 K/ps, with its pressure corrected to DFT's, to 45% of their starting temperature, and then to 300 K in a few ps. VASP, in r²SCAN+rVV10 without spin, then relaxed each glass's atoms and volume at 0 K. Springs kept the hot anions from pairing. So fast a quench leaves more disorder than a real glass has, and the composition may really crystallise or unmix.", "cells": 6, "density": {"method": "The volume that VASP's r²SCAN+rVV10 gave after the learned potential's quench.", "known_error": "It was 4% from the measured density (root mean square) in 45 oxide glasses and dense films.", "g_per_cm3": 5.14}, "thermal_conductivity": {"method": "Calculated by the harmonic theory of Allen and Feldman, in r²SCAN+rVV10 without spin, by our plane-wave PAW DFT code. That relaxed each cell's atoms again at its volume, to 0.003 eV/Å, and found its force constants by perturbation theory, at 500 eV and Γ. They were interpolated to 4×4×4 wavevectors, with the long-ranged forces of the Born charges. A mode's diffusivity sums its couplings to the others by the heat flux, and we gave that sum's delta function a Gaussian's standard deviation of 1 meV, which is four spacings of the lower half of the modes. The modes have Bose–Einstein statistics, and the structure is frozen at every temperature. Anharmonicity, the long free paths of sound waves, any electrons' heat and a film's interfaces are left out.", "known_error": "It usually reads low, and it failed its check on films. For about 55 bulk oxide glasses at room temperature, it gave a median 0.8 of the measured value, and 0.65 to 1.1 for eight in ten. About a quarter of those were measured as diffusivities, which we multiplied by our own heat capacities. For 19 oxide and nitride films the median was 0.8 too, but that range was 0.5 to 1.6, and it predicted the changes between one laboratory's films no better than assuming none. In–Zn and In–Ga–Zn oxides read 0.45 to 0.75, and no oxide of Hf or Zr could be checked. Other temperatures are nearly unchecked, and the cold values can be much lower still, as Si₃N₄'s was at 100 K.", "numerical_tests": "In tests on three to fourteen oxide cells each, other k-points, a higher cutoff or HSE06 moved the value at 300 K by under 2%. Twice the atoms moved Al₂O₃'s by 2%, and SiO₂'s by −1 ± 8%. VASP's force constants, with our own sum, agreed within 3% in two cells.", "cautions": ["Some of these results are doubtful; see the notes after them."], "at_300_k_w_per_m_k": 0.825, "its_standard_error_over_the_cells": 0.01, "by_cell_at_300_k_w_per_m_k": {"1": 0.828, "2": 0.814, "3": 0.801, "4": 0.795, "5": 0.876, "6": 0.838}, "thermal_diffusivity_at_300_k_mm2_per_s": 0.306, "by_temperature_w_per_m_k": {"100 K": 0.468, "150 K": 0.613, "200 K": 0.712, "250 K": 0.779, "300 K": 0.825, "400 K": 0.881, "500 K": 0.91, "600 K": 0.928}, "notes_on_the_results": {"cautions": ["In cell 6, the Bragg reflections are near or over our limit for a glass, so there may be some crystalline order."]}}, "minimum_thermal_conductivity": {"method": "Cahill and Pohl's formula, for comparison, with the speeds of sound from Voigt's averages of VASP's r²SCAN+rVV10 elastic constants. For those a learned potential proposed how the ions follow a strain.", "known_error": "For about 75 oxides and nitrides, the value at 300 K was a median 1.0 times the measured one, and 0.7 to 1.6 for eight in ten. Such cells' Young's moduli average about a fifth under the measured ones, so the speeds are probably a tenth low.", "longitudinal_and_transverse_speeds_km_per_s": [5.5, 2.68], "at_300_k_w_per_m_k": 1.0, "at_high_temperature_w_per_m_k": 1.1}, "thermodynamics": {"method": "Our harmonic sums over the same r²SCAN+rVV10 modes of our DFT code, at constant volume.", "known_error": "They weren't checked against measurements. They leave out anharmonicity, expansion, the glass transition and the configurational entropy.", "heat_capacity_j_per_g_k": {"100 K": 0.237, "150 K": 0.344, "200 K": 0.425, "250 K": 0.483, "300 K": 0.524, "400 K": 0.574, "500 K": 0.602, "600 K": 0.618}, "vibrational_entropy_at_300_k_j_per_k_and_mole_of_atoms": 22.2, "zero_point_energy_mev_per_atom": 60.4}, "vibrations": {"method": "Our sums over the same harmonic r²SCAN+rVV10 modes and Allen–Feldman diffusivities of our DFT code, with the cells pooled. A participation ratio is 1 where all atoms share a mode's energy equally.", "known_error": "They weren't checked against measurements. In four cells of various glasses, VASP's wavenumbers agreed within about 5 cm⁻¹ (root mean square). So small a cell describes the lowest band poorly, and overstates a localised mode's participation ratio.", "columns": ["per cent of the modes", "their mean diffusivity in mm²/s", "per cent of the conductivity at 300 K", "their mean participation ratio at Γ", "per cent of the infrared intensity at Γ, by the Born charges of every cell"], "by_wavenumber_per_cm": {"0 to 50": [1.5, 0.955, 5.9, 0.17, 0.2], "50 to 100": [10.2, 0.43, 17.7, 0.29, 1.0], "100 to 150": [12.9, 0.391, 20.1, 0.33, 1.8], "150 to 200": [9.7, 0.37, 13.9, 0.38, 2.7], "200 to 250": [7.7, 0.317, 9.1, 0.39, 3.8], "250 to 300": [7.1, 0.219, 5.6, 0.35, 7.4], "300 to 350": [7.2, 0.197, 4.8, 0.31, 12.9], "350 to 400": [7.6, 0.209, 5.0, 0.29, 19.1], "400 to 450": [6.9, 0.219, 4.4, 0.28, 16.6], "450 to 500": [6.9, 0.223, 4.1, 0.27, 13.1], "500 to 550": [6.8, 0.217, 3.7, 0.25, 9.0], "550 to 600": [6.5, 0.202, 3.0, 0.22, 5.8], "600 to 650": [4.8, 0.191, 1.9, 0.18, 3.3], "650 to 700": [2.9, 0.141, 0.8, 0.11, 2.1], "700 to 750": [1.2, 0.056, 0.1, 0.06, 0.8], "750 to 800": [0.3, 0.036, 0.0, 0.04, 0.4]}}, "dielectric_response": {"method": "Perturbation theory in r²SCAN+rVV10 by our DFT code, on a shifted 2×2×2 mesh, with the ions' part from the harmonic modes at Γ. One soft mode can dominate that part in a cell, so these are medians over every cell.", "known_error": "These weren't themselves checked against measurements. In 356 oxide cells both constants were a median 2% above those of a method in VASP, whose static constant erred by about 25% against measured oxides. That one was 1.6 to 1.8 times too high for five of nine films with much La or Zr, and only 0.4 to 0.6 of the four highest measured constants, those of Nb₂O₅, SrTa₂O₆, LaLuO₃ and a bismuth borate.", "electronic_dielectric_constant": 3.99, "static_dielectric_constant": 13.5, "mean_born_charges_e": {"Mg": 2.03, "O": -2.14, "Zn": 2.07, "Zr": 4.87}}, "notes_on_the_results": {"remarks": ["1 of the 6 melts showed Bragg peaks at first, and ended amorphous only when cooled again, faster."]}, "run_times": ["r²SCAN+rVV10 relaxation, perturbation theory with a field and Allen–Feldman sums in our DFT code, 6 runs (97 to 102 atoms): 519 to 832 s each on 16 vCPUs (AMD EPYC)."]}